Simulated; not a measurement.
{"formula": "TiTaSe4", "space_group": "P2/m", "property": "optical response and colour of a metal", "method": {"name": "r²SCAN+rVV10", "program": "dft", "known_error": "In our tests on 21 metals, its reflectance near 633 nm missed the measured one by 4 percentage points in the median, but by 19 to 28 in copper, TiN and AuAl₂, and in an earlier test by 38 in VN."}, "notes": ["The spectrum is that of independent particles, without local fields or spin–orbit coupling. The free electrons' damping isn't calculated, but taken as 0.1 eV. The transitions between bands are smeared by 0.1 eV, and their lifetimes, which would smooth peaks and dips, are left out.", "A reflectance is a flat surface's at normal incidence, and the colour is that of its mirror reflection in daylight. They and ε are means over polarisations. The film is free-standing and has that mean ε, and the sunlight is AM1.5G. The sphere is far smaller than the wavelength, and a value for a range is a mean over photon energy. The dip is the lowest clear local minimum from 390 to 750 nm, and its place is only rough.", "Local fields would change ε most for light polarised perpendicular to its layers.", "The lowest plasmon is taken as the first energy at which ε₁ rises through zero with an ε₂ under 2, or under 5 if that zero is sharp. The strongest peak of energy loss can lie far higher. Over 8 eV ε₁ often grazes zero, so the plasmon can be many eV wide, and another zero could have counted. Its energy hasn't been tested against measurement."], "values": {"unscreened_plasma_energy_of_free_electrons_eV": 3.46, "least_unscreened_plasma_energy_over_polarisations_eV": 1.16, "polarisation_of_plasmon_and_onset": "in the direction in which the crystal conducts best", "lowest_plasmon_eV": 20.43, "interband_onset_eV": null, "reflectance_percent": {"450 nm": 22, "550 nm": 33, "633 nm": 44, "650 nm": 45}, "permittivity_at_633_nm": {"ε1": 0.26, "ε2": 7.3}, "dip_in_reflectance": {"wavelength_nm": 460, "reflectance_percent": 22}, "interband_ε2": {"0.5 eV": 17, "0.75 eV": 12, "1 eV": 12, "1.25 eV": 13, "1.5 eV": 13, "2 eV": 6.7, "3 eV": 4.7, "5 eV": 8.8}, "colour_CIELAB": {"L*": 65, "a*": 7, "b*": 17, "C*": 18}, "sunlight_absorbed_by_an_opaque_piece_percent": 59, "daylight_through_a_10_nm_film_percent": 59, "width_of_hyperbolic_range_eV": 0.23, "absorption_of_a_small_sphere_in_water_um2_per_um3": {"400 to 700 nm": 18, "700 to 1350 nm": 7.0}, "mean_interband_ε2_from_800_to_2500_nm": 13}, "structure": {"cell": {"a": 6.102, "b": 3.514, "c": 6.193, "beta": 89.93}, "sites": [["Ti", "1a", 0, 0, 0], ["Ta", "1e", 0.5, 0.5, 0], ["Se", "2m", 0.3308, 0, 0.7428], ["Se", "2n", 0.1644, 0.5, 0.2521]], "relaxed_in": "r²SCAN+rVV10", "starting_structure": "a calculated one from the Materials Project"}, "ground_state": {"method": "r²SCAN+rVV10", "program": "dft", "energy_above_hull_meV_per_atom": 3, "magnetic_order": "none"}, "notes_on_the_results": {"notes": ["The free electrons' plasma energy is 3.46 eV (4.3 along b, 4.0 along a and 1.2 along c). The plasmon is given for light polarised in the direction in which the crystal conducts best. That polarisation's ε₁ first rises through zero at 2.35 eV, but with an ε₂ of 4.8 that is too damped to count as a plasmon. With such a loss a zero counts only if its width is under a fifth of its energy, and this one's width is 1.06 eV. The lowest zero that is sharp, or has little loss, is the plasmon at 20.43 eV.", "Up to 8 eV, the mean ε₂ of the transitions between bands has local peaks of 17 at 0.6 eV, 14 at 1.4 eV and 10 at 4.5 eV. For light polarised in the direction in which the crystal conducts best, the ε₂ of the transitions between bands is already over 1 at 0.3 eV, the lowest energy that is looked at, so no onset is given. A clear window, in which it stays under 1 just above the plasmon, is looked for only where the plasmon lies under 5 eV.", "At 633 nm, by axis, ε is −4.0 + 9.4i along b, −3.9 + 8.3i along a and 8.7 + 4.2i along c. Depending on the polarisation, the reflectance runs from 28 to 52%, a contrast of 25 points by the unrounded values.", "Between 0.5 and 5 eV, a small sphere of it in water absorbs with its most prominent peak at 2.22 eV, where its cross-section for each volume is 26 μm² per μm³ and ε is −1.3 + 5.5i for the polarisation that absorbs most. By 5 eV that cross-section has risen further, to 42. The sphere's plasmon needs ε₁ near −3.5 and a small ε₂.", "From 0.38 eV to 0.61 eV the crystal is hyperbolic: ε₁ is negative for one polarisation and positive for another, and in both larger in size than ε₂. The loss matters least at 0.44 eV, where ε is −59 + 36i along b and 6.0 + 3.6i along c. Its lower end is set by the positive ε₁, and just beyond it ε is 4.1 + 4.2i along c. Its upper end is set by the negative ε₁, and just beyond it ε is −27 + 27i along b."]}, "run_times": {"this_property": ["r²SCAN+rVV10 single point with independent-particle optics (6 atoms, 450 k-points, 225-point k-mesh for the optics, 94 bands, k·p interpolation between the k-points): 60 s on 4 vCPUs (AMD EPYC)."]}}